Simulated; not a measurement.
{"formula": "Ca3Au2As", "space_group": "P-3m1", "property": "Mössbauer parameters", "of": {"nucleus": "197Au"}, "method": {"name": "r²SCAN", "program": "dft", "known_error": "Those of linear gold(I) were 11 to 38% too small, and those of square-planar gold(III) up to 1.9 mm/s off, most of all where the measured one is near zero."}, "notes": ["Spin–orbit coupling is left out, which can move the gradients at and beside Au. In our tests it moved some heavy elements' by next to nothing, and Bi's in Bi₂Se₃ by over half.", "The line was fitted to shifts from −1.47 to +2.45 mm/s, so one outside that range may be further off."], "values": {"sites": {"Au": {"isomer_shift_mm_per_s": null, "quadrupole_splitting_mm_per_s": -0.14, "Vzz_1e21_V_per_m2": -1.36, "asymmetry": 0, "Vzz_axis": "along c (towards a neighbouring Ca)"}}}, "structure": {"cell": {"a": 5.045, "c": 6.435}, "sites": [["Ca", "1a", 0, 0, 0], ["Ca", "2d", "1/3", "2/3", 0.3437], ["Au", "2d", "1/3", "2/3", 0.8737], ["As", "1b", 0, 0, 0.5]], "relaxed_in": "r²SCAN", "starting_structure": "a calculated one from the Alexandria database"}, "ground_state": {"method": "r²SCAN", "program": "dft", "energy_above_hull_meV_per_atom": 68, "magnetic_order": "none"}, "notes_on_the_results": {"notes": ["The parameters are for atoms at rest. Velocities are for the γ ray of 77.3 keV. The splitting has the sign of eQVzz, for the ground level's tabulated quadrupole moment Q of +547 mb (Stone, IAEA, INDC(NDS)-0833, 2021).", "At Au the isomer shift comes out as +7.00 mm/s.", "By Löwdin's projections in the DFT code, Au's d orbitals hold 9.72 electrons, and dxy + dx²−y² − (dxz + dyz)/2 − dz² is 0.00, with z along the axis of Vzz. These counts move charge from anions to cations, so they compare only between sites with like neighbours, and to about 0.03 electron. A positive imbalance makes Vzz more positive, but uneven p orbitals, which aren't counted, often outweigh it.", "The isomer shift is against a source in Pt, from the density at the nucleus by a straight line that is fitted to the measured shifts of 12 sites. It misses those by nearly a fifth of their range, so the shift isn't given as a value."]}, "run_times": {"this_property": ["r²SCAN single point with electric field gradients (6 atoms, 3,328 k-points): 1.8 min on 4 vCPUs (Intel Xeon).", "r²SCAN single point with electric field gradients on a coarser k-mesh as a check (6 atoms, 1,690 k-points): 19 s on 4 vCPUs (Intel Xeon).", "r²SCAN single point (6 atoms, 800 k-points): 15 s on 4 vCPUs (AMD EPYC).", "Together these used 9.4 vCPU-minutes."]}}